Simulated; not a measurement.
{"formula": "Sc5ZrIn3", "space_group": "P6_3/mcm", "property": "Bader charges", "method": {"name": "r²SCAN, with Bader's analysis of the density", "program": "our DFT code", "known_error": "In our tests on over 100 crystals, our DFT code's and VASP's mean charges of an element differed by 0.01 e in the median, and by about 0.3 e at most, in perchlorates, where our DFT code's match a calculation with all the electrons."}, "notes": ["Sites are numbered by element in the order of the structure's list, and are given only where an element's atoms differ by 0.05 e or more.", "A Bader charge is not an oxidation state: in a salt it's usually smaller, and in an alloy it also counts how the atoms share the space.", "Our own script averages the atoms' charges, and gives any maximum of the density on a bond between two like atoms of a non-metal or metalloid to those atoms.", "Electrons between the atoms, as in an electride, count as an atom's unless the density has a maximum there.", "The remaining notes are on the crystal's structure and ground state.", "r²SCAN can give a metal moments that are too large, or that the real one lacks, and can choose the wrong order."], "structure": {"cell": {"a": 8.717, "c": 6.265}, "sites": [["Sc", "4d", "1/3", "2/3", 0], ["Sc", "6g", 0.323, 0, 0.25], ["Zr", "2b", 0, 0, 0], ["In", "6g", 0.6588, 0, 0.25]], "relaxed_in": "r²SCAN", "starting_structure": "a calculated one from the Alexandria database"}, "values": {"mean_charges_e": {"Sc": 1.27, "Zr": 0.37, "In": -2.24}, "charges_of_unlike_sites_e": {"Sc1": 1.23, "Sc2": 1.3}, "mean_basin_volumes_Å3": {"Sc": 14.1, "Zr": 22.8, "In": 37.7}}, "ground_state": {"method": "r²SCAN", "program": "our DFT code", "energy_above_hull_meV_per_atom": 0, "magnetic_order": "ferrimagnetic"}, "run_times": {"this_property": ["Our DFT code, r²SCAN single point with Bader charges (18 atoms, 288 k-points, spin-polarised): 64 s on 16 vCPUs (AMD EPYC)."]}}